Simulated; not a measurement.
{"formula": "CsErZnSe3", "space_group": "Cmcm", "property": "relaxed structure and ground state", "method": {"name": "BEEF-vdW", "program": "VASP 6.6.1", "in_general": "The crystal is relaxed with density functional theory in VASP, a plane-wave PAW code, using BEEF-vdW, a nonlocal van der Waals functional that was trained on molecules, solids and surfaces, with spin. DFT starts from a learned potential's guess (PET-MAD or PET-OMat) where that lies near the starting structure, and from the starting structure too where the guess goes far. A few collinear magnetic orders are tried wherever a moment survives, and the relaxation keeps the starting symmetry unless such an order lowers it. All this is at 0 K, for perfectly ordered crystals, without zero-point energy, spin–orbit coupling or a Hubbard U. VASP gives the energies, forces and stresses, and our own optimiser moves the atoms and the cell, with the stress corrected for the finite cutoff.", "caveats": ["Holding 4f in the core can leave false steps in formation energy against La and Lu, which keep it in the valence. We haven't measured them in BEEF-vdW. A frozen 4f shell overstates the lanthanides' contraction. In our r²SCAN tests against measured cells, insulators' volumes were typically 2% too large with Pr or Nd and 1 to 2% too small with Dy to Tm, against 0.5% too large with Y, La or Lu.", "Our PAW files hold the 4f electrons of Er in the core, as those of a trivalent ion, so its 4f moments and levels are left out unless a method treats that shell by name."]}, "notes": ["Er is calculated as trivalent, with its 4f electrons held in the core, so their moment and levels are left out.", "Holding 4f in the core can leave false steps in formation energy against La and Lu, which keep it in the valence. We haven't measured them in BEEF-vdW. A frozen 4f shell overstates the lanthanides' contraction. In our r²SCAN tests against measured cells, insulators' volumes were typically 2% too large with Pr or Nd and 1 to 2% too small with Dy to Tm, against 0.5% too large with Y, La or Lu."], "values": {"volume_Å3_per_atom": 31.33, "density_g_per_cm3": 5.32, "formation_energy_eV_per_atom": -1.438, "band_gap_eV": 2.22, "least_direct_gap_eV": 2.22, "magnetic_order_without_4f_moments": "none"}, "structure": {"cell": {"a": 4.186, "b": 16.345, "c": 10.989}, "sites": [["Cs", "4c", 0, 0.2573, 0.25], ["Er", "4a", 0, 0, 0], ["Zn", "4c", 0, 0.5389, 0.25], ["Se", "4c", 0, 0.9454, 0.25], ["Se", "8f", 0, 0.3851, 0.5565]], "relaxed_in": "BEEF-vdW", "starting_structure": "a measured one from the Crystallography Open Database", "before_relaxation": {"space_group": "Cmcm", "cell": {"a": 4.117, "b": 15.816, "c": 10.857}, "sites": [["Cs", "4c", 0, 0.2589, 0.25], ["Er", "4a", 0, 0, 0], ["Zn", "4c", 0, 0.5405, 0.25], ["Se", "4c", 0, 0.9456, 0.25], ["Se", "8f", 0, 0.3819, 0.5566]]}}, "measured": ["Measured at 153 K: a = 4.117 Å, b = 15.816 Å and c = 10.857 Å (Mitchell et al., Inorganic Chemistry, 2002; COD 4317674). The relaxed volume is 6.3% larger. In the measured cell, the relaxed fractional coordinates put every atom within 0.06 Å of its measured place."], "notes_on_the_results": {"notes": ["Relaxed CsErZnSe₃: space group Cmcm, 12 atoms in the primitive cell, 31.33 Å³ per atom, 5.32 g/cm³", "Neighbours: Cs has 8 Se (2 at 3.72, 4 at 3.78 and 2 at 3.96 Å). Er has 6 Se (4 at 2.88 and 2 at 2.89 Å) [ErSe₆ octahedron, angles 87 to 93°]. Zn has 4 Se (2 at 2.46 and 2 at 2.59 Å) [ZnSe₄ tetrahedron, angles 107 to 119°]. Se1 has 2 Zn at 2.59 Å (108° apart), 2 Er at 2.89 Å and 2 Cs at 3.72 Å. Se2 has 1 Zn at 2.46 Å, 2 Er at 2.88 Å and 3 Cs (2 at 3.78 and 1 at 3.96 Å). The shortest Er–Zn distance is 3.51 Å.", "Formation energy: −1.438 eV per atom, from bcc Cs (space group Im-3m), hcp Er (space group P6_3/mmc), hcp Zn (space group P6_3/mmc) and trigonal Se (space group P3_121).", "Magnetism: no moments survive from a start with parallel spins. Er's 4f moment is left out, since its 4f electrons are held in the core.", "Band gap (BEEF-vdW): 2.22 eV, direct, at Γ."]}, "run_times": {"this_calculation": ["The learned potential PET-OMat, first guess at the structure, which DFT may not use (12 atoms): 10 s on 4 vCPUs (AMD EPYC).", "VASP, BEEF-vdW single point, 2 runs (12 atoms): 77 s (81 k-points) and 1.7 min (20 k-points, spin-polarised, light settings) on 16 vCPUs.", "The learned potential PET-OMat, finite-difference Hessian to precondition DFT's relaxation (12 atoms): 16 s on 4 vCPUs (AMD EPYC).", "VASP, BEEF-vdW relaxation (12 atoms, 20 k-points, 3 steps): 3.0 min on 16 vCPUs (AMD EPYC).", "VASP, BEEF-vdW single point with band energies (12 atoms, 48 k-points, bands at 53 k-points): 2.4 min on 16 vCPUs (Intel Xeon).", "Together these used 2.3 vCPU-hours."]}}